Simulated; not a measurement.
{"material": "amorphous SiO₂/largely crystalline HfO₂ with an oxide layer of Al, at 3.6×10¹⁴ cations/cm²", "family": "thinner and thicker dipole layers between amorphous silica and largely crystalline hafnia", "design": {"dopant": "Al", "codopant": null, "share": 50, "cations": 4}, "added_cations_1e14_per_cm2": {"Al": 3.63}, "method": "Learned potentials made this structure. NEP89 quenched the two films, and PET-MAD relaxed them, and then, with every mass set to 25 u, melted the middle of the stack at 5000 K, held it at 3200 K for 4.5 ps, cooled it to 1400 K in 9 ps and then to 100 K, and relaxed it. r²SCAN at 500 eV (PAW, Γ point, dipole correction) then relaxed it for up to 12 steps, towards 0.12 eV/Å. Atoms tagged 0 stayed where the potentials put them, and those tagged 2 moved as one body. The undoped stacks' and crystalline oxides' values were calculated beforehand in the DFT code, with the same PAW files. A threshold shift is the vacuum step of a blank, which is the same stack with a layer of HfO₂, less this stack's. The blank's layer has as many cations as this one. What HSE06 adds to the blank is taken from a blank with eight. No cell was tested for whether bonds still join the silica to the hafnia.", "check_against_measurements": "At this dose the method failed its check. With La, Al and Y, mean shifts from the blank were 0.165 V off, where predicting no shift gives 0.166, though the three came out in the measured order. From the stack with no layer, which wasn't the check's zero, they were 0.05 V off. The measured values were interpolated or scaled from other doses, and the other elements and quantities are unchecked at this one. Measured with Al alone, in other stacks: +40 mV for each 10¹⁴/cm² (Suarez-Segovia et al., IEEE Electron Device Letters), and +0.12 V for 0.56 nm of its oxide (Zheng et al., IEEE Transactions on Electron Devices, 2022).", "limits": "There is no silicon channel, gate metal or fixed charge, and the layer was put at the interface by hand. The potentials have no explicit long-range electrostatics. PET-MAD's energies favour large dipoles more than r²SCAN's do, so it probably exaggerates differences between layers. The slab's free faces can set its gap. The melt's height is fixed by an assumed volume for each oxide, which the added thickness mostly repeats.", "note": "This is one small glass. Its step scatters from glass to glass by 0.6 to 1.2 V, depending on the layer, so only the mean of many is a prediction. A state's shares are as the DFT code divides it among the atoms, and another division would give other shares.", "zero_of_the_shifts": "The blank only adds HfO₂ to HfO₂, which should shift nothing, yet its vacuum step lies 0.21 ± 0.05 V from that of the stack with no layer, for an unknown cause. So the zero of these shifts is unsure by about that much, and those from the blank were mostly more negative than the measured ones.", "threshold_shift_of_all_cells_V": {"mean": 0.254, "standard_error": 0.081, "cells": 128, "mean_from_the_stack_with_no_layer": 0.468}, "r2SCAN": {"vacuum_step_hafnia_less_silica_eV": -1.553, "slab_gap_eV": 4.339, "highest_filled_state_shares": {"O": 0.95, "Si": 0.04, "Hf": 0.0, "Al": 0.0}, "lowest_empty_state_shares": {"O": 0.47, "Si": 0.0, "Hf": 0.53, "Al": 0.0}, "threshold_shift_V": -0.922, "largest_force_left_eV_per_angstrom": 0.117, "dopants": {"Al": {"effective_coordination_number": 3.9, "oxygen_bond_angstrom": 1.764, "share_of_its_oxygens_on_Si": 0.53, "share_of_its_oxygens_on_Hf": 0.6}}, "Si_O_Si_bridges": 43, "oxygens_on_one_Si": 11, "O_O_bonds": 0}, "structure_from_the_learned_potentials": {"cell_angstrom": [10.5, 10.5, 27.0], "elements": "O O O O O O Si Si Si O O O Si O Si Si Si Si O O O O O Si O O O Si O O Si O O O Si O O O Si O O Si O O O O O Si Si O Si O O O O O Si O O Si O Si O Si Si Si O O Si O O O O Hf Hf O Hf Hf O O Hf O O O Hf O O O O O O O Hf O Hf O O O O O Hf Hf O O O Hf Hf Hf O Hf O Hf O O O Hf O Hf O O O O O Hf O O O O O Hf O O Hf O Hf O O O Hf O O Hf Hf O O Al Al Al O O O O O Al", "tags": "1100110000001101000110000111010110110110110000010000101110000101010101111222211212222121212221212122212221121111211212122121111222121111111122121111111111", "positions_angstrom": [[10.301, 5.517, 12.505], [2.846, 4.589, 9.816], [2.245, 6.961, 5.836], [9.739, 0.756, 5.049], [0.787, 0.154, 12.018], [6.451, 10.164, 10.362], [4.377, 3.445, 6.617], [8.325, 4.834, 6.397], [2.793, 5.748, 6.764], [3.972, 4.904, 5.985], [1.731, 2.239, 8.687], [9.006, 8.667, 5.377], [4.12, 1.478, 11.091], [5.142, 6.894, 12.537], [6.05, 4.673, 8.625], [7.498, 0.144, 11.505], [5.438, 9.182, 6.453], [8.047, 7.608, 6.174], [8.058, 1.578, 6.82], [2.644, 2.318, 11.091], [3.231, 6.96, 10.8], [2.16, 9.079, 7.586], [0.265, 2.458, 6.626], [9.608, 6.411, 8.408], [4.755, 3.789, 8.177], [6.933, 3.888, 9.724], [2.767, 7.876, 13.412], [10.4, 9.598, 11.186], [3.973, 8.956, 5.778], [8.513, 3.959, 11.536], [6.451, 1.424, 6.697], [7.572, 1.753, 11.608], [3.707, 3.031, 13.963], [10.213, 9.863, 7.256], [9.773, 4.731, 11.026], [0.474, 3.776, 10.516], [1.187, 9.284, 5.179], [5.32, 5.864, 9.484], [2.601, 4.192, 13.87], [9.506, 5.06, 7.51], [9.53, 5.951, 9.969], [9.538, 7.052, 12.883], [5.422, 9.258, 8.096], [1.712, 4.614, 7.236], [3.032, 2.526, 6.503], [6.487, 8.022, 6.047], [5.645, 2.652, 5.985], [3.68, 5.984, 9.577], [9.346, 2.083, 5.96], [3.34, 6.514, 8.076], [2.411, 8.58, 6.05], [6.914, 4.845, 7.244], [7.157, 10.037, 12.952], [8.411, 7.38, 7.783], [0.592, 9.402, 9.739], [8.922, 10.134, 10.943], [1.923, 3.277, 9.984], [0.404, 7.352, 8.179], [8.251, 6.157, 5.46], [1.647, 2.975, 7.258], [6.047, 0.08, 5.894], [3.56, 6.836, 12.416], [5.942, 1.275, 8.23], [6.921, 3.218, 11.253], [10.173, 9.781, 5.635], [5.48, 0.007, 9.13], [8.738, 3.546, 5.476], [4.082, 0.473, 9.816], [0.667, 8.96, 8.2], [1.696, 4.896, 15.03], [10.262, 8.167, 11.987], [3.798, 0.664, 12.461], [6.362, 4.114, 12.643], [2.151, 4.438, 20.419], [9.148, 4.432, 20.425], [0.399, 0.296, 20.127], [0.404, 7.021, 21.52], [7.263, 8.505, 17.603], [2.16, 9.363, 18.385], [7.402, 5.547, 20.14], [2.008, 1.279, 13.015], [7.402, 0.298, 20.134], [5.654, 5.877, 21.951], [0.384, 3.018, 19.936], [3.9, 1.768, 21.52], [6.14, 5.508, 14.663], [2.149, 0.628, 21.937], [4.534, 4.24, 16.117], [5.648, 3.066, 21.904], [0.433, 9.291, 16.179], [2.159, 8.321, 21.883], [3.918, 8.27, 19.932], [0.396, 1.769, 21.519], [3.943, 9.368, 16.029], [3.909, 7.023, 21.519], [9.612, 4.676, 15.378], [9.155, 8.318, 21.897], [5.497, 7.139, 17.563], [2.155, 5.881, 21.943], [2.143, 3.068, 21.886], [5.655, 9.683, 20.415], [0.536, 8.188, 17.828], [9.151, 0.623, 21.945], [3.904, 0.298, 20.125], [5.659, 8.319, 21.895], [7.644, 2.712, 17.854], [5.179, 0.481, 16.556], [5.654, 4.432, 20.428], [10.478, 6.364, 17.196], [4.003, 3.175, 17.777], [2.223, 4.212, 18.193], [6.176, 5.45, 16.67], [5.646, 0.623, 21.943], [7.113, 3.629, 16.14], [2.333, 7.493, 16.692], [7.398, 1.769, 21.527], [3.556, 1.584, 16.753], [9.15, 9.682, 20.418], [6.074, 1.408, 14.907], [9.157, 5.876, 21.949], [3.908, 3.019, 19.938], [1.764, 0.256, 14.665], [3.906, 5.545, 20.135], [10.222, 0.758, 16.126], [9.136, 8.999, 18.181], [5.733, 4.358, 18.352], [8.823, 1.229, 17.458], [9.142, 3.066, 21.903], [7.396, 3.016, 19.942], [2.153, 9.687, 20.412], [7.829, 6.806, 16.578], [0.401, 5.544, 20.134], [3.828, 8.283, 17.787], [0.593, 2.507, 16.337], [0.423, 4.226, 17.217], [5.807, 1.822, 17.893], [9.166, 4.113, 18.239], [6.978, 9.704, 16.005], [2.229, 8.834, 15.073], [1.252, 3.272, 13.297], [0.398, 8.269, 19.934], [7.407, 7.023, 21.526], [5.663, 3.408, 14.526], [7.408, 8.267, 19.937], [5.304, 2.528, 11.083], [9.351, 6.357, 15.83], [0.198, 4.541, 14.045], [7.404, 0.185, 14.521], [9.945, 7.226, 14.436], [5.532, 9.61, 18.21], [7.995, 6.743, 12.685], [3.055, 5.314, 12.823], [9.026, 0.796, 14.657], [6.489, 5.942, 12.985]]}, "structure_after_r2SCAN": {"cell_angstrom": [10.5, 10.5, 27.0], "elements": "O O O O O O Si Si Si O O O Si O Si Si Si Si O O O O O Si O O O Si O O Si O O O Si O O O Si O O Si O O O O O Si Si O Si O O O O O Si O O Si O Si O Si Si Si O O Si O O O O Hf Hf O Hf Hf O O Hf O O O Hf O O O O O O O Hf O Hf O O O O O Hf Hf O O O Hf Hf Hf O Hf O Hf O O O Hf O Hf O O O O O Hf O O O O O Hf O O Hf O Hf O O O Hf O O Hf Hf O O Al Al Al O O O O O Al", "tags": "1100110000001101000110000111010110110110110000010000101110000101010101111222211212222121212221212122212221121111211212122121111222121111111122121111111111", "positions_angstrom": [[10.367, 5.549, 12.428], [2.869, 4.601, 9.818], [2.245, 6.961, 5.836], [9.739, 0.756, 5.049], [0.85, 0.194, 12.004], [6.514, 10.16, 10.328], [4.377, 3.445, 6.617], [8.325, 4.834, 6.397], [2.793, 5.748, 6.764], [3.972, 4.904, 5.985], [1.731, 2.239, 8.687], [9.006, 8.667, 5.377], [4.171, 1.485, 11.066], [5.228, 7.013, 12.428], [6.05, 4.673, 8.625], [7.576, 0.151, 11.448], [5.438, 9.182, 6.453], [8.047, 7.608, 6.174], [8.058, 1.578, 6.82], [2.704, 2.331, 11.053], [3.243, 7.002, 10.754], [2.16, 9.079, 7.586], [0.265, 2.458, 6.626], [9.608, 6.411, 8.408], [4.755, 3.789, 8.177], [6.977, 3.891, 9.687], [2.846, 7.96, 13.314], [10.468, 9.656, 11.146], [3.973, 8.956, 5.778], [8.573, 3.932, 11.515], [6.451, 1.424, 6.697], [7.583, 1.758, 11.61], [3.819, 3.068, 13.888], [10.213, 9.863, 7.256], [9.809, 4.728, 10.992], [0.505, 3.775, 10.482], [1.187, 9.284, 5.179], [5.332, 5.861, 9.487], [2.732, 4.243, 13.803], [9.506, 5.06, 7.51], [9.532, 5.953, 9.959], [9.594, 7.086, 12.782], [5.422, 9.258, 8.096], [1.712, 4.614, 7.236], [3.032, 2.526, 6.503], [6.487, 8.022, 6.047], [5.645, 2.652, 5.985], [3.693, 5.993, 9.565], [9.346, 2.083, 5.96], [3.34, 6.514, 8.076], [2.411, 8.58, 6.05], [6.914, 4.845, 7.244], [7.316, 9.992, 12.886], [8.411, 7.38, 7.783], [0.676, 9.444, 9.719], [9.01, 10.226, 10.847], [1.954, 3.285, 9.964], [0.404, 7.352, 8.179], [8.251, 6.157, 5.46], [1.647, 2.975, 7.258], [6.047, 0.08, 5.894], [3.646, 6.912, 12.345], [5.942, 1.275, 8.23], [6.97, 3.227, 11.205], [10.173, 9.781, 5.635], [5.508, -0.001, 9.125], [8.738, 3.546, 5.476], [4.116, 0.447, 9.823], [0.667, 8.96, 8.2], [1.813, 4.941, 14.962], [10.316, 8.212, 11.906], [3.854, 0.688, 12.446], [6.4, 4.183, 12.532], [2.356, 4.466, 20.262], [9.354, 4.46, 20.268], [0.605, 0.324, 19.97], [0.61, 7.049, 21.363], [7.459, 8.553, 17.476], [2.35, 9.416, 18.223], [7.608, 5.575, 19.983], [2.077, 1.347, 12.967], [7.608, 0.326, 19.977], [5.859, 5.906, 21.794], [0.589, 3.046, 19.779], [4.106, 1.796, 21.363], [6.246, 5.583, 14.539], [2.355, 0.656, 21.78], [4.693, 4.295, 15.993], [5.853, 3.094, 21.747], [0.569, 9.306, 16.028], [2.365, 8.349, 21.726], [4.124, 8.298, 19.774], [0.601, 1.798, 21.362], [4.132, 9.437, 15.882], [4.115, 7.051, 21.362], [9.741, 4.708, 15.282], [9.36, 8.346, 21.74], [5.672, 7.19, 17.426], [2.361, 5.909, 21.786], [2.348, 3.096, 21.729], [5.86, 9.711, 20.258], [0.727, 8.229, 17.682], [9.356, 0.651, 21.788], [4.109, 0.326, 19.968], [5.865, 8.348, 21.738], [7.838, 2.776, 17.69], [5.386, 0.53, 16.408], [5.859, 4.46, 20.271], [10.679, 6.403, 17.058], [4.204, 3.202, 17.637], [2.429, 4.239, 18.051], [6.343, 5.512, 16.531], [5.851, 0.651, 21.786], [7.276, 3.69, 15.976], [2.524, 7.554, 16.541], [7.604, 1.797, 21.37], [3.758, 1.625, 16.599], [9.356, 9.71, 20.261], [6.257, 1.452, 14.756], [9.363, 5.904, 21.792], [4.114, 3.047, 19.782], [1.867, 0.359, 14.637], [4.112, 5.573, 19.978], [10.404, 0.803, 15.96], [9.333, 9.052, 18.042], [5.94, 4.397, 18.2], [8.994, 1.28, 17.29], [9.347, 3.094, 21.746], [7.602, 3.044, 19.785], [2.358, 9.715, 20.254], [8.008, 6.838, 16.5], [0.606, 5.572, 19.977], [4.029, 8.338, 17.634], [0.759, 2.558, 16.194], [0.63, 4.27, 17.082], [6.005, 1.868, 17.739], [9.358, 4.158, 18.091], [7.198, 9.755, 15.877], [2.396, 8.928, 14.977], [1.372, 3.35, 13.206], [0.604, 8.297, 19.777], [7.612, 7.051, 21.369], [5.794, 3.456, 14.418], [7.614, 8.295, 19.78], [5.349, 2.534, 11.036], [9.506, 6.38, 15.739], [0.318, 4.593, 13.956], [7.597, 0.24, 14.401], [9.996, 7.262, 14.329], [5.724, 9.658, 18.061], [8.063, 6.768, 12.534], [3.201, 5.385, 12.79], [9.208, 0.898, 14.492], [6.544, 6.014, 12.863]]}, "run_times": ["melt and quench of 2 cells with the learned potential PET-MAD, 64 runs (154 atoms): 1,910 to 7,190 s each on 4 vCPUs (AMD EPYC, Intel Xeon).", "r²SCAN relaxation, 128 runs (154 atoms): 103 to 840 s each on 16 vCPUs (AMD EPYC, Intel Xeon).", "HSE06 single point, 4 runs (154 atoms): 361 to 595 s each on 16 vCPUs (AMD EPYC)."]}